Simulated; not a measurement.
{"formula": "CrGa4", "space_group": "Im-3m", "property": "phonon-limited electrical resistivity", "method": {"name": "An attempt at harmonic phonons and their coupling to the electrons by linear response in r²SCAN, without spin–orbit coupling, and then at the Boltzmann equation, whose result our own script scales to the converged plasma energy", "program": "dft"}, "notes": ["The DFT code relaxed the crystal again in r²SCAN, where its volume is the same. Linear response gave its harmonic phonons and their coupling to the electrons, on a mesh that stands for a supercell 15 Å wide. The electrons' smearing of 0.4 eV, with which the phonons were calculated, can hide a weak charge-density wave. For the sums over the Fermi surface, the phonons and their coupling were interpolated onto a much denser mesh."], "caution": "Some of these results are doubtful; see the notes after them.", "values": {"resistivity_300K_microohm_cm": null}, "structure": {"cell": {"a": 5.6}, "sites": [["Cr", "2a", 0, 0, 0], ["Ga", "8c", 0.25, 0.25, 0.25]], "relaxed_in": "r²SCAN", "starting_structure": "a calculated one from the Materials Project"}, "ground_state": {"method": "r²SCAN", "program": "dft", "energy_above_hull_meV_per_atom": 0, "magnetic_order": "none"}, "notes_on_the_results": {"notes": ["No value is given. It is a semimetal or a poor metal, with a plasma energy of 1.5 eV in r²SCAN, whose few carriers depend too much on the functional and the mesh.", "The run's numbers follow all the same. They may be far off.", "By the Boltzmann equation, phonons give a perfect crystal 21.9 μΩ cm at 300 K.", "Carriers, in r²SCAN: a plasma energy of 1.46 eV, 0.08 states per eV per atom at the Fermi level, and a root mean square speed of 0.43 × 10⁶ m/s.", "Scattering: λ = 0.04, and λ_tr = 0.05 with each collision counted by how much it turns the current. Half of λ_tr comes from phonons under 25.2 meV. The lifetime, by Drude's formula, is 104 fs.", "In μΩ cm, the resistivity is 1207 λ_tr over the square of the plasma energy in eV, times 0.89 for how fully 300 K excites the phonons, and times 0.94 for the rest: the current favours the states that scatter least, and the bands change within kT of the Fermi level. With only the temperature and the phonons' excitation changed, as in Ziman's formula, it rises by 0.408% per K at 300 K, and falls to 2.60 μΩ cm at 77 K, where that formula errs high. Half of the resistivity at 77 K comes from phonons under 10.7 meV.", "The mean free path, weighted by the current, is 53.9 nm. A square wire 8 nm wide along an edge of the cubic cell would have 143 μΩ cm, if its walls scatter every electron diffusely. Wires in other directions may differ: in our two tests on cubic metals, they gave up to 7% more in NiAl, and about twice as much in ReO₃.", "By Drude's formula, the resistivity is scaled from the plasma energy on the Fermi surface's mesh to the converged one. The mean free path isn't scaled, and its change with the mesh isn't given. With an eighth of the points on the mesh for the Fermi surface, the resistivity comes out within 1%, and the wire's differs by 1%. The full mesh's density of states is within 3% of the converged one. The phonons' own mesh wasn't refined. The phonons were calculated directly at none of the wavevectors that would double the primitive cell, so an instability there could be missed."], "on_the_method": {"known_error": "In our tests it gave 0.35 to 1.6 times the measured resistivities of 37 compounds, and typically 0.85 times. Those runs had passed the checks that this one failed."}}, "run_times": {"this_property": ["r²SCAN single point, 2 runs (5 atoms): 3 s (5×5×5 k-mesh) and 6 s (10×10×10 k-mesh) on 4 vCPUs (AMD EPYC).", "r²SCAN relaxation (5 atoms, 8×8×8 k-mesh, 2 steps): 7 s on 4 vCPUs (AMD EPYC).", "r²SCAN DFPT electron–phonon coupling with its ground state, Boltzmann resistivity and Eliashberg equations (5 atoms, 6×6×6 k-mesh, 3×3×3 q-mesh, 18×18×18 fine k- and q-mesh): 16 min on 16 vCPUs (AMD EPYC).", "Together these used 4.2 vCPU-hours."]}}